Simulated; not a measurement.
{"formula": "SrI2·2H2O", "space_group": "C2/c", "property": "refractive index and optical absorption", "method": {"name": "r²SCAN by independent particles, moved to HSE06's gap, without excitons, local fields, phonons or spin–orbit coupling", "program": "dft", "known_error": "In our tests on 54 crystals with direct gaps over 1.2 eV, it missed the refractive index measured below the gap by 3% on average, while Abbe numbers were about a quarter too high, and absorption near the edge was often only half the measured."}, "notes": ["If p, d or f levels of I form a band edge, spin–orbit coupling mixes them, which can shrink the spread between polarisations.", "The remaining notes are on the crystal's structure and ground state.", "The gap in r²SCAN is typically 20 to 30% too narrow, by our tests.", "With spin–orbit coupling a gap in r²SCAN is usually too narrow, so it needn't be nearer the real one than the gap without."], "caution": "Some of these results are doubtful; see the notes after them.", "values": {"refractive_index_at_long_wavelengths": 1.9, "electronic_permittivity": 3.62, "refractive_index_at_589_nm": 1.95, "refractive_index_at_589_nm_by_polarisation": {"nearly perpendicular to the ab plane": 1.93, "at 8° from a": 1.96, "along b": 1.97}, "birefringence_at_long_wavelengths": 0.038, "birefringence_at_589_nm": 0.04, "abbe_number": 25, "onset_of_direct_absorption_at_1_per_μm_eV": 4.56, "onset_above_band_gap_eV": 0.2, "onset_of_direct_absorption_at_10_per_μm_eV": 5.42, "direct_absorption_at_589_nm_per_μm": 0, "efficiency_of_an_ideal_solar_cell_0.5_μm_thick_by_direct_absorption_percent": 0.0}, "structure": {"cell": {"a": 10.782, "b": 7.404, "c": 8.304, "beta": 109.59}, "sites": [["Sr", "4e", 0, 0.0946, 0.25], ["O", "8f", 0.0092, 0.2026, 0.9461], ["H", "8f", 0.0662, 0.2793, 0.6133], ["H", "8f", 0.0851, 0.2798, 0.9557], ["I", "8f", 0.2054, 0.4738, 0.338]], "relaxed_in": "r²SCAN", "starting_structure": "a guess, made by putting other elements into another crystal's structure, and relaxing or resizing it with learned potentials"}, "ground_state": {"method": "r²SCAN", "program": "dft", "energy_above_hull_meV_per_atom": 3, "magnetic_order": "none"}, "notes_on_the_results": {"notes": ["Every transition is moved up by 0.35 eV, which makes the least direct gap 4.44 eV, as in HSE06. The band gap in HSE06 is 4.36 eV, and without phonons nothing is absorbed between the two.", "The transition across r²SCAN's least direct gap, at Γ, is allowed: its Kane energy 2|p|²/m is 3.12 eV, as a mean over polarisations.", "Some polarisation reaches 1 per μm at 4.46 eV, and at 5.29 eV all of them do, a spread of 0.83 eV. The first polarisation lies at 3° from c and the last nearly perpendicular to the bc plane, 87° apart.", "Up to 11 eV, the mean ε₂, smoothed by 0.1 eV, has a peak of 7.9 at 6.8 eV.", "Spin–orbit coupling, which is left out, narrows the least direct gap by 0.22 eV, and may move the onsets by as much.", "The onsets share the error of HSE06's gap. In our tests on crystals other than halides to which it gave 4 to 6 eV, HSE06 missed 14 measured band gaps by 0.4 eV on average, nearly always too narrow, and 28 edges of absorption by as much, either way."]}, "run_times": {"this_property": ["HSE06 single point with band energies (18 atoms, 18 k-points, bands at 3 k-points): 10 s on 16 vCPUs (AMD EPYC).", "r²SCAN single point with independent-particle optics (18 atoms, 60 k-points, 30-point k-mesh for the optics, 133 bands, k·p interpolation between the k-points): 51 s on 4 vCPUs (AMD EPYC).", "r²SCAN single point with independent-particle optics (18 atoms, 60 k-points, 1 k-point for the optics, 45 empty bands): 14 s on 4 vCPUs (AMD EPYC).", "Together these used 7.0 vCPU-minutes."]}}